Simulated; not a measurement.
{"formula": "C8H8Cu2N8", "space_group": "P2_1/c", "property": "point defect", "of": {"defect": "Si on N's site", "site": ["N", "4e", 0.3176, 0.0388, 0.6004]}, "method": {"name": "r²SCAN+rVV10 supercell at one k-point, searched from several starting structures in PBEsol, corrected for its size, and set against HSE06's band edges", "program": "VASP 6.6.1, with our DFT code for the band edges and the permittivity, and pydefect 0.10.1 for the correction", "known_error": "Twenty-four acceptors' levels were 0.26 eV from measured ones on average, and mostly too deep; formation energies were 0.5 eV off for Schottky and Frenkel pairs, nearly all in halides, and a like calculation of neutral oxygen vacancies was 0.8 eV off."}, "notes": ["The remaining notes are on the crystal's structure and ground state.", "The gap in r²SCAN+rVV10 is typically 20 to 30% too narrow, by our tests."], "caution": "Some of these results are doubtful; see the notes after them.", "structure": {"cell": {"a": 5.961, "b": 12.711, "c": 8.429, "beta": 118.93}, "sites": [["Cu", "4e", 0.038, 0.1526, 0.4962], ["C", "4e", 0.0302, 0.0286, 0.0878], ["C", "4e", 0.0597, 0.2461, 0.3364], ["C", "4e", 0.4382, 0.5622, 0.8049], ["C", "4e", 0.479, 0.1013, 0.2545], ["N", "4e", 0.0555, 0.2013, 0.7207], ["N", "4e", 0.2914, 0.5657, 0.1319], ["N", "4e", 0.304, 0.0234, 0.2118], ["N", "4e", 0.3176, 0.0388, 0.6004], ["H", "4e", 0.0227, 0.6115, 0.4368], ["H", "4e", 0.0694, 0.0083, 0.8468], ["H", "4e", 0.3504, 0.637, 0.8017], ["H", "4e", 0.4294, 0.1803, 0.202]], "relaxed_in": "r²SCAN+rVV10", "starting_structure": "a measured one from the Crystallography Open Database"}, "values": {"host_band_gap_eV": 4.09, "stable_charges": [1, 0, -1], "transition_levels": [{"charges": "+1/0", "above_valence_band_eV": 0.97, "below_conduction_band_eV": 3.12}, {"charges": "0/-1", "above_valence_band_eV": 1.96, "below_conduction_band_eV": 2.13}], "formation_energy_with_fermi_level_at_valence_band_top_eV": {"+1": 3.51, "0": 4.48, "-1": 6.43}, "formation_energy_with_fermi_level_in_mid_gap_eV": 4.39, "growth_for_these_energies": {"chemical_potentials_from_elements_at_0_K_eV": {"Si": -3.0, "N": -0.14}, "in_equilibrium_with": ["the phases into which the crystal would decompose, in its place", "elemental C", "solid C₃H₆N₆", "solid NH₃ from the Materials Project", "solid Si₂N₃H from Alexandria"]}, "unpaired_electrons": {"+1": 0, "0": 1, "-1": 0}, "capture_of_a_carrier": {"charge_before": 0, "captures": "electron", "zero_phonon_line_eV": 2.13, "relaxation_energy_eV": 1.35, "mean_phonon_energy_meV": 44, "huang_rhys_factor": null, "classical_barrier_to_nonradiative_capture_eV": 0.11, "emission_peak_if_radiative_eV": 0.79, "emission_width_at_300_K_eV": 0.69}}, "ground_state": {"method": "r²SCAN+rVV10", "program": "our DFT code", "energy_above_hull_meV_per_atom": 247, "magnetic_order": "none"}, "notes_on_the_results": {"notes": ["Charges from +1 to −1 were calculated, in a supercell of 104 atoms whose images lie 8.4 Å apart. There, at one mean-value k-point, away from Γ, VASP relaxed eleven defect structures with PBEsol, and then, with r²SCAN+rVV10, the best at each charge that the defect held. A relaxation stops, often at its first step in the second functional, once it is predicted to gain under 4 meV more in the first or 8 meV in the second, and that gain is counted. One that runs out of steps may have up to 50 meV left. The size correction (after Kumagai and Oba) uses a static permittivity of 3.6 to 3.9 by axis. Of three sites it is on the one that is lowest at a charge of −1, by 1.30 and 3.38 eV in PBEsol. Its other charges were started only there, and on another site its levels may differ. Of the four sites that N has, only three were calculated.", "Aligned by the mean electrostatic potential, HSE06's valence-band top lies 0.82 eV below r²SCAN+rVV10's, and its conduction-band bottom 0.51 eV above r²SCAN+rVV10's, whose gap is 2.76 eV with the supercell's settings. Unless it is said below, a deep level stays put while those edges move, so its depth changes by that edge's shift.", "At a charge of −1, it has 1 C at 1.76 Å and 1 N at 1.77 Å, where N had 1 C at 1.31 Å and 1 N at 1.38 Å, and lies 0.3 Å off the site, and one H atom has moved 0.7 Å away from the defect's site. At a charge of 0, with one unpaired electron and 54% of the atoms' spin on one C, it has 2 N at 1.78 to 1.85 Å and 1 C at 1.84 Å, where N had 1 C at 1.31 Å and 1 N at 1.38 Å, and lies 1.0 Å off the site, and one Cu atom has moved 0.9 Å away from the defect's site. At a charge of +1, it has 2 N at 1.77 Å and 1 C at 1.83 Å, where N had 1 C at 1.31 Å and 1 N at 1.38 Å, and lies 1.0 Å off the site, and one Cu atom has moved 0.9 Å off its site.", "By these energies the crystal can't form from H₂ and N₂ at 1000 K and 1 bar (−0.71 eV for H and −1.03 eV for N), so, of the growths that its competing phases allow, the one that needs the least of those gases is taken, whether or not it is the best. These energies put the crystal 247 meV per atom above its competing phases of other formulas, so it is taken as level with them, which narrows the chemical potentials' range or fixes them.", "At a charge of 0 the defect can capture an electron from the conduction-band bottom, which frees 2.13 eV. The atoms then move, by 11.9 amu^½ Å in mass-weighted distance, and give 1.35 eV to phonons, so the emission peaks at 0.79 eV. Of that relaxation, 0.13 eV is the correction for the cell's size, mostly for the ions' polarisation beyond it. The motion and its forces are only those within the cell. By the forces that set off that motion, the phonons' mean energy is 44 meV, and so the Huang–Rhys factor is 31. That makes the band 0.57 eV wide at half its height in the cold, and 0.69 eV at 300 K. The two states' parabolas cross 0.11 eV up, which is the classical barrier to capture without light. Any error in HSE06's gap passes into these energies. Stiff modes rule the phonons' mean energy, and far softer ones the atoms' motion, so that Huang–Rhys factor can't be trusted. The electron is taken from its band's edge, though by this method it first traps itself in this crystal, by perhaps 0.22 eV, which would lower the zero-phonon line by as much. In our tests in GaN, this method's emission peaks were 0.15 to 0.9 eV too low.", "No growth is in equilibrium with so unstable a crystal. Its own atoms' chemical potentials are on average 0.25 eV higher than those that are used, and one element's may be many times that, which would shift the formation energies, but not the levels.", "Only the nearest neighbours are listed, so longer bonds may be left out. HSE06 often makes so wide a gap too narrow, by a few tenths of an eV or, in the widest, by over 2 eV, so levels may lie further from one edge or both than is given, and one just inside the true gap may be missed. The edges' error also passes into the formation energies of charged states, and of those with a shallow or localised carrier."]}, "run_times": {"this_property": ["Our DFT code, r²SCAN single point, 2 runs (52 atoms): 8 s (24 k-points) and 11 s (90 k-points) on 16 vCPUs (AMD EPYC).", "Our DFT code, r²SCAN single point with band energies, 3 runs (52 atoms): from 10 s (24 k-points, bands at 22 k-points) to 23 s (24 k-points, bands at 60 k-points) on 16 vCPUs (AMD EPYC), summing to 43 s.", "Our DFT code, HSE06 single point with band energies (52 atoms, 24 k-points, bands at 4 k-points): 3.0 min on 32 vCPUs (AMD EPYC).", "Our DFT code, r²SCAN DFPT Γ-point phonons, permittivity and Born charges with their ground state (52 atoms, 40 k-points, further k-points of its own for the field's response): 3.8 min on 16 vCPUs (AMD EPYC).", "pydefect, finite-size charge corrections, 12 runs: 2 to 3 s each on 4 vCPUs (AMD EPYC), summing to 29 s.", "Its runs, timed or not, include those on the perfect crystal, and any on an element, but not those behind its hull of competing phases."]}}